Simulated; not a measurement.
{"material": "amorphous ZnSnO₃", "defect": "P in place of Sn", "method": "These results are calculated by density functional theory, in the hybrid HSE06 unless a key names another functional. The film is modelled by 6 periodic cells, with no surface, which were chosen from 8 for a low energy and a wide gap. First the learned potential PET-MAD-S 1.6 quenched them from the melt at about 60 K/ps, with springs to keep hot anions from pairing. r²SCAN then aged each by keeping whichever of over 100 local disturbances lowered it, and r²SCAN+rVV10 relaxed it to zero stress. Plain r²SCAN then relaxed its atoms once more. Each site is a random Sn atom of a cell. The film only relaxes about the defect, and isn't melted or annealed with it, so an impurity that was there during growth may be bonded otherwise. Our plane-wave PAW DFT code relaxed each charge at fixed volume and spin, first in r²SCAN (500 eV) from distorted starts and from the neighbouring charges' structures, and then in HSE06 (450 eV) from the best of those, at the k-point (¼, ¼, ¼), with Γ too for the band edges. Spin–orbit coupling and zero-point motion are left out. Charged cells have Kumagai and Oba's correction, and vertical levels that of Gake et al., both in our own code, with the film's dielectric constants from perturbation theory in r²SCAN, at Γ in one to three of its cells.", "known_error": "In our tests, mostly on vacancies, H and main-group guests in oxides and nitrides, a site's thermodynamic level in HSE06 moved by 0.05 eV in VASP at the same structures (root mean square), by 0.2 in a cell four times as large, and by 0.2 with 60% more starts, which moved a mean of six sites by 0.1. Most hardly moved, and a few by 1 eV or more. Those starts moved HSE06's vertical levels by 0.4 eV, and formation energies in both HSE06 and r²SCAN by 0.2, apart from two sites in Si₃N₄. Where we compared them, HSE06's gaps of such cells lay from about 1.5 eV under measured ones (SiO₂ and AlN) to about 1 over (Nb₂O₅), so whether a level near an edge is in a real film's gap isn't settled.", "check_against_measurements": "In HSE06, eleven vertical levels in amorphous oxides were 0.9 eV from measured absorption, photoemission and detrapping energies (root mean square), which misses our bar of 0.6, though an absorption also has the attraction that these leave out. The error in a change was 1.2 eV, against 2.1 for predicting none. HSE06's thermodynamic levels in two silicate glasses failed against redox potentials in melts: under 80% of pairs were in order, and changes were worse than predicting none. A melt compensates each charge and these cells don't, and the errors follow the defect's charge, by about 1 eV for each unit.", "definitions": "A level is the Fermi level at which two relaxed charges are equal in energy, whatever barrier lies between them. A vertical level keeps the atoms of its first charge, and has no attraction between electron and hole. Each method's edges are its own highest filled and lowest empty levels of the same cell with nothing added. They can be tail states, and they and the film's own traps can lie on the miscoordinated atoms that a fast quench leaves. U is the level at which a charge gains an electron less that at which it loses one. It is given only at sites where every carrier is on or beside the defect, and the spin on the P changes in both steps with no bond between anions made or broken, so its mean needn't be the difference of the mean levels. A carrier counts as spread if under about half of it lies in a sphere of 15 atoms' volume. So small a cell can't hold a shallow, hydrogen-like state. A state with no unpaired electron is spin-restricted. Each method has its own state of each charge, which is the lowest that it found, except that one with a spread carrier has to be 0.7 eV lower to count, and one with a carrier trapped elsewhere 0.5 eV. Charges that weren't tried can be lower, as the film itself can trap further carriers. A bond is any contact within 0.45 Å of the covalent radii's sum that no third atom bridges at over 80°. Formation energies have the Fermi level at the method's own valence edge, and exchange atoms with black P and grey Sn. They leave out what the glass itself gained, where undoing the defect shows a gain. If the P held all the change, its formal valence would be the charge plus 4. An atom's spin or share is that in its Voronoi cell.", "charges_tried": ["+1", "0", "−1"], "site": "3 of 6", "place_angstrom": [10.66, 3.22, 10.93], "bonds_of_the_Sn_that_was_there_in_r2scan": "O at 2.01, O at 2.02, O at 2.03, O at 2.03, O at 2.14, O at 2.28 Å", "the_host_cells_atoms_by_number_of_bonds_in_r2scan": {"O": {"2": 1, "3": 41, "4": 21}, "Sn": {"5": 8, "6": 13}, "Zn": {"3": 1, "4": 14, "5": 4, "6": 2}}, "structure_before_relaxing_made_from_the_r2scan_host": {"lattice_angstrom": [[10.747, 0.144, -0.182], [0.147, 10.526, 0.049], [-0.184, 0.046, 11.18]], "positions_angstrom": {"O1": [6.82, 2.32, 3.03], "O2": [4.35, 3.52, 1.99], "O3": [1.56, 0.94, 6.04], "O4": [7.08, 4.97, 2.16], "O5": [7.14, 5.18, 10.19], "O6": [6.42, 7.55, 11.11], "O7": [0.71, 6.9, 3.34], "O8": [3.23, 8.12, 7.2], "O9": [0.74, 7.63, 8.94], "O10": [10.51, 2.65, 7.23], "O11": [6.97, 9.9, 4.93], "O12": [10.38, 9.88, 4.13], "O13": [8.14, 3.71, 7.45], "O14": [9.22, 7.09, 1.08], "O15": [3.57, 2.72, 4.44], "O16": [8.65, 7.45, 4.79], "O17": [3.98, 8.42, 2.37], "O18": [5.56, 3.56, 8.51], "O19": [9.0, 10.28, 1.5], "O20": [3.34, 8.8, 10.35], "O21": [5.9, 2.5, 5.88], "O22": [1.92, 6.29, 5.55], "O23": [2.6, 9.15, 4.46], "O24": [1.3, 2.21, 9.91], "O25": [6.49, 4.95, 4.73], "O26": [5.84, 9.94, 0.78], "O27": [9.66, 2.1, 3.39], "O28": [3.05, 2.8, 7.58], "O29": [10.32, 4.84, 9.75], "O30": [8.89, 2.28, 9.84], "O31": [3.14, 5.52, 3.11], "O32": [10.57, 8.87, 6.55], "O33": [1.15, 9.35, 1.92], "O34": [1.94, 5.27, 8.32], "O35": [4.54, 6.24, 0.67], "O36": [6.33, 1.92, 11.17], "O37": [4.6, 0.31, 3.54], "O38": [4.3, 4.94, 6.59], "O39": [1.01, 3.81, 4.9], "O40": [1.94, 10.29, 8.63], "O41": [1.55, 3.63, 1.38], "O42": [9.92, 10.72, 8.69], "O43": [3.38, 4.0, 10.57], "O44": [7.91, 9.71, 10.26], "O45": [10.13, 5.88, 6.5], "O46": [10.47, 9.08, 10.67], "O47": [4.6, 10.59, 6.8], "O48": [6.67, 6.29, 7.18], "O49": [10.79, 1.36, 0.62], "O50": [6.79, 7.93, 2.67], "O51": [8.1, 8.82, 7.16], "O52": [8.65, 0.95, 5.89], "O53": [4.24, 0.82, 9.42], "O54": [1.63, 6.42, 0.53], "O55": [9.17, 5.02, 3.72], "O56": [5.76, 8.98, 8.79], "O57": [9.34, 3.94, 0.85], "O58": [4.66, 6.38, 8.94], "O59": [1.47, 1.1, 3.34], "O60": [4.83, 7.46, 4.8], "O61": [6.83, 0.99, 8.24], "O62": [3.39, 1.13, 1.27], "O63": [8.62, 7.1, 9.06], "Sn64": [8.69, 1.75, 7.75], "Sn65": [4.8, 8.21, 0.55], "Sn66": [8.45, 3.46, 2.54], "Sn67": [10.47, 0.45, 2.45], "Sn68": [0.3, 7.62, 1.49], "Sn69": [7.52, 6.29, 3.62], "Sn70": [10.86, 5.73, 4.62], "Sn71": [1.47, 1.63, 7.98], "Sn72": [6.08, 0.25, 10.08], "Sn73": [2.84, 7.24, 4.0], "Sn74": [9.73, 8.71, 8.5], "Sn75": [3.09, 5.03, 1.15], "Sn76": [2.69, 2.49, 2.64], "Sn77": [3.8, 9.54, 8.42], "Sn78": [9.28, 0.36, 10.7], "Sn79": [6.56, 6.97, 9.16], "Sn80": [8.96, 9.43, 5.39], "Sn81": [5.5, 9.03, 3.79], "Sn82": [6.33, 4.29, 6.68], "Sn83": [3.76, 4.58, 8.67], "Zn84": [6.49, 9.94, 7.06], "Zn85": [1.63, 7.0, 7.34], "Zn86": [8.45, 6.78, 6.69], "Zn87": [1.22, 9.57, 5.7], "Zn88": [3.29, 12.52, 10.73], "Zn89": [3.48, 0.83, 5.2], "Zn90": [1.49, 9.11, 10.17], "Zn91": [2.88, 10.1, 2.59], "Zn92": [0.2, 2.08, 5.11], "Zn93": [7.9, 8.67, 1.0], "Zn94": [4.91, 1.86, 7.58], "Zn95": [9.08, 5.74, -0.34], "Zn96": [4.62, 6.89, 6.7], "Zn97": [2.78, 4.05, 5.71], "Zn98": [1.08, 5.97, 9.87], "Zn99": [5.31, 3.67, 3.74], "Zn100": [6.99, 3.27, 9.94], "Zn101": [7.03, 1.41, 4.76], "Zn102": [5.46, 1.4, 1.66], "Zn103": [10.04, 4.49, 7.8], "Zn104": [6.26, 5.5, 0.57], "P105": [10.66, 3.22, 10.93]}}, "gap_in_hse06_ev": 2.51, "gap_in_r2scan_ev": 1.28, "levels": [{"charges": "+1/0", "above_valence_edge_in_hse06_ev": null, "below_conduction_edge_in_hse06_ev": null, "notes_on_hse06": ["Here there is no value, as a carrier is spread over the cell at charge 0."]}, {"charges": "0/−1", "above_valence_edge_in_hse06_ev": null, "below_conduction_edge_in_hse06_ev": null, "notes_on_hse06": ["Here there is no value, as a carrier is spread over the cell at charge 0."]}, {"charges": "+1/−1", "above_valence_edge_in_hse06_ev": 2.97, "below_conduction_edge_in_hse06_ev": -0.46, "above_valence_edge_in_r2scan_ev": 2.0, "notes_on_hse06": ["Here it lies above the conduction edge, so charge −1 is at best metastable.", "Here a carrier lies mainly on the film's atoms beyond the defect's first neighbours at charge −1, in a trap that the film has anyway or that the defect made."]}], "states_in_hse06": [{"charge": "+1", "unpaired_electrons": 0, "lowest_of_the_charges_tried_at_fermi_levels": "throughout the gap", "formation_energy_in_r2scan_ev": -1.79, "correction_included_in_hse06_ev": -0.05, "bonds_of_the_added_P": "O at 1.53, O at 1.53, O at 1.54, O at 1.58 Å", "unpaired_electrons_tried_in_either_method": [0], "starts": {"HSE06": 1, "r²SCAN": 6}, "largest_force_ev_per_angstrom": 0.024, "relaxed_positions_of_atoms_that_moved_over_0.15_angstrom": {"O1": [6.91, 2.2, 2.93], "O2": [4.41, 3.88, 2.02], "O3": [1.63, 1.06, 5.99], "O4": [7.31, 4.73, 1.81], "O5": [6.81, 5.12, 10.27], "O7": [0.8, 7.03, 3.31], "O8": [3.05, 8.25, 7.3], "O9": [0.59, 7.56, 9.12], "O10": [10.51, 2.57, 7.5], "O11": [7.06, 9.75, 4.88], "O12": [10.57, 9.96, 4.35], "O13": [8.15, 3.65, 7.16], "O14": [9.05, 6.92, 1.44], "O15": [3.55, 2.71, 4.28], "O16": [8.87, 7.34, 4.62], "O18": [5.57, 3.58, 8.23], "O19": [9.33, 9.41, 2.06], "O21": [5.89, 2.55, 5.66], "O22": [1.68, 6.66, 5.65], "O23": [2.6, 9.49, 4.5], "O24": [0.15, 2.06, 10.69], "O25": [6.62, 5.04, 4.52], "O27": [9.65, 2.09, 3.63], "O28": [3.07, 2.72, 7.9], "O29": [10.28, 4.54, 9.58], "O30": [8.64, 2.6, 9.77], "O31": [3.2, 5.75, 3.54], "O32": [10.57, 8.95, 6.72], "O33": [1.16, 9.59, 1.85], "O34": [1.91, 5.29, 8.54], "O35": [4.28, 6.25, 0.68], "O36": [6.05, 1.93, 11.07], "O37": [4.77, 0.25, 3.52], "O39": [1.04, 4.09, 5.04], "O40": [1.92, 10.43, 8.81], "O41": [1.64, 3.93, 1.58], "O42": [9.73, 10.77, 8.72], "O43": [3.87, 3.94, 10.47], "O44": [8.01, 9.93, 10.58], "O46": [10.45, 9.23, 10.71], "O49": [9.31, 1.41, 1.2], "O50": [6.66, 7.74, 2.66], "O52": [8.54, 0.81, 5.89], "O54": [1.38, 6.68, 0.65], "O55": [9.35, 4.9, 3.49], "O57": [9.57, 3.94, 0.58], "O59": [1.42, 1.34, 3.12], "O60": [4.67, 7.68, 5.03], "O62": [3.57, 1.21, 1.26], "O63": [8.51, 7.17, 9.28], "Sn64": [8.62, 1.74, 7.61], "Sn66": [8.62, 3.2, 2.36], "Sn67": [10.41, 0.43, 2.61], "Sn68": [0.01, 7.91, 1.67], "Sn69": [7.79, 6.18, 3.23], "Sn70": [10.76, 5.93, 4.62], "Sn73": [2.75, 7.55, 4.22], "Sn75": [2.77, 5.51, 1.64], "Sn76": [2.81, 2.62, 2.42], "Sn78": [9.49, 0.53, 10.67], "Sn82": [6.33, 4.35, 6.45], "Zn85": [1.54, 6.97, 7.53], "Zn86": [8.34, 6.77, 6.53], "Zn87": [1.28, 9.65, 5.93], "Zn88": [4.05, 12.61, 10.78], "Zn90": [1.52, 8.88, 10.3], "Zn92": [0.58, 2.28, 4.78], "Zn95": [8.43, 5.68, 0.17], "Zn96": [4.51, 6.95, 6.83], "Zn97": [2.93, 4.42, 5.17], "Zn98": [0.92, 5.87, 10.08], "Zn99": [5.48, 3.58, 3.67], "Zn100": [6.68, 3.26, 9.78], "Zn102": [5.63, 1.11, 1.79], "Zn103": [10.01, 4.43, 7.55], "Zn104": [5.52, 4.7, 0.53], "P105": [9.87, 3.34, 10.44]}}, {"charge": "0", "unpaired_electrons": 1, "carriers": "some spread over the cell", "bonds_of_the_added_P": "O at 1.53, O at 1.53, O at 1.54, O at 1.58 Å", "atoms_with_most_spin": [{"atom": "Sn66", "spin": 0.04, "from_the_added_atom_angstrom": 3.4, "bonds": "O at 2.00, O at 2.08, O at 2.09, O at 2.17, O at 2.17, O at 2.22 Å"}], "unpaired_electrons_tried_in_either_method": [1], "starts": {"HSE06": 3, "r²SCAN": 16}, "largest_force_ev_per_angstrom": 0.02, "relaxed_positions_of_atoms_that_moved_over_0.15_angstrom": {"O1": [6.89, 2.2, 2.93], "O2": [4.41, 3.86, 2.01], "O4": [7.3, 4.73, 1.8], "O5": [6.81, 5.12, 10.26], "O7": [0.79, 7.04, 3.32], "O8": [3.05, 8.25, 7.3], "O9": [0.6, 7.55, 9.11], "O10": [10.51, 2.57, 7.48], "O11": [7.05, 9.75, 4.9], "O12": [10.58, 9.95, 4.36], "O13": [8.15, 3.65, 7.15], "O14": [9.05, 6.92, 1.44], "O16": [8.86, 7.34, 4.61], "O18": [5.58, 3.58, 8.24], "O19": [9.33, 9.41, 2.07], "O21": [5.89, 2.54, 5.67], "O22": [1.7, 6.63, 5.64], "O23": [2.6, 9.47, 4.5], "O24": [0.16, 2.08, 10.67], "O25": [6.61, 5.03, 4.52], "O27": [9.64, 2.07, 3.65], "O28": [3.08, 2.72, 7.9], "O29": [10.28, 4.55, 9.55], "O30": [8.64, 2.61, 9.76], "O31": [3.19, 5.74, 3.53], "O32": [10.58, 8.94, 6.72], "O33": [1.16, 9.6, 1.84], "O34": [1.91, 5.28, 8.53], "O35": [4.32, 6.24, 0.69], "O36": [6.05, 1.94, 11.07], "O37": [4.75, 0.25, 3.52], "O39": [1.03, 4.08, 5.05], "O40": [1.92, 10.42, 8.83], "O41": [1.64, 3.92, 1.58], "O42": [9.74, 10.77, 8.72], "O43": [3.87, 3.95, 10.48], "O44": [8.02, 9.95, 10.59], "O49": [9.32, 1.43, 1.2], "O50": [6.64, 7.75, 2.65], "O52": [8.54, 0.8, 5.9], "O54": [1.39, 6.66, 0.65], "O55": [9.34, 4.9, 3.49], "O57": [9.58, 3.96, 0.56], "O59": [1.42, 1.33, 3.14], "O60": [4.67, 7.66, 5.02], "O62": [3.56, 1.2, 1.25], "O63": [8.52, 7.16, 9.29], "Sn64": [8.62, 1.74, 7.61], "Sn66": [8.62, 3.2, 2.35], "Sn67": [10.41, 0.43, 2.62], "Sn68": [0.01, 7.9, 1.67], "Sn69": [7.78, 6.18, 3.21], "Sn70": [10.76, 5.92, 4.61], "Sn73": [2.75, 7.54, 4.21], "Sn75": [2.79, 5.48, 1.62], "Sn76": [2.81, 2.61, 2.44], "Sn78": [9.52, 0.53, 10.68], "Sn82": [6.33, 4.34, 6.45], "Zn85": [1.54, 6.97, 7.52], "Zn86": [8.33, 6.77, 6.52], "Zn87": [1.29, 9.64, 5.94], "Zn88": [4.05, 12.62, 10.79], "Zn90": [1.53, 8.86, 10.31], "Zn92": [0.56, 2.27, 4.81], "Zn95": [8.45, 5.7, 0.14], "Zn96": [4.51, 6.94, 6.83], "Zn97": [2.92, 4.43, 5.17], "Zn98": [0.93, 5.86, 10.08], "Zn99": [5.48, 3.57, 3.67], "Zn100": [6.69, 3.26, 9.78], "Zn102": [5.62, 1.11, 1.8], "Zn103": [10.01, 4.43, 7.53], "Zn104": [5.54, 4.69, 0.54], "P105": [9.88, 3.36, 10.42]}}, {"charge": "−1", "unpaired_electrons": 0, "carriers": "some trapped elsewhere in the film", "formation_energy_in_r2scan_ev": 2.2, "correction_included_in_hse06_ev": 0.31, "bonds_of_the_added_P": "O at 1.51, O at 1.54, O at 1.54, O at 1.58 Å", "trapped_pairs": [{"what": "a pair of electrons", "mainly_on": [{"atom": "Sn78", "share": 0.37, "from_the_added_atom_angstrom": 3.3, "bonds": "O at 2.05, O at 2.13, O at 2.19, O at 2.40 Å"}, {"atom": "O49", "share": 0.11, "from_the_added_atom_angstrom": 3.3, "bonds": "Sn at 1.98, Sn at 2.04, Sn at 2.40 Å"}]}], "other_minima": [{"uncorrected_energy_over_this_in_hse06_ev": 0.39, "unpaired_electrons": 0, "carriers": "some spread over the cell"}, {"uncorrected_energy_over_this_in_hse06_ev": 0.72, "unpaired_electrons": 2, "carriers": "some away from the defect"}], "unpaired_electrons_tried_in_either_method": [0, 2], "starts": {"HSE06": 3, "r²SCAN": 35}, "largest_force_ev_per_angstrom": 0.031, "relaxed_positions_of_atoms_that_moved_over_0.15_angstrom": {"O2": [4.4, 3.82, 1.96], "O3": [1.74, 1.02, 6.13], "O4": [7.4, 4.63, 1.74], "O5": [6.92, 5.09, 10.25], "O7": [0.78, 7.05, 3.29], "O10": [10.49, 2.46, 7.08], "O11": [7.19, 9.76, 4.37], "O12": [10.52, 10.06, 4.31], "O13": [8.12, 3.55, 6.95], "O14": [9.05, 6.86, 1.4], "O16": [8.79, 7.33, 4.47], "O18": [5.61, 3.61, 8.26], "O19": [9.35, 9.4, 2.0], "O21": [5.76, 2.5, 5.72], "O22": [1.79, 6.53, 5.57], "O23": [2.56, 9.41, 4.5], "O24": [0.62, 2.54, 9.93], "O25": [6.63, 4.98, 4.45], "O27": [9.56, 2.03, 3.91], "O28": [3.07, 2.72, 7.96], "O29": [10.18, 4.79, 9.08], "O30": [8.86, 2.68, 9.49], "O31": [3.18, 5.72, 3.41], "O33": [1.15, 9.56, 1.83], "O34": [2.01, 5.33, 8.49], "O36": [6.05, 2.01, 11.1], "O39": [1.02, 4.03, 5.0], "O40": [1.97, 10.4, 8.84], "O41": [1.63, 3.88, 1.61], "O42": [9.76, 10.65, 8.59], "O43": [3.84, 3.99, 10.51], "O44": [8.07, 9.99, 10.62], "O45": [10.03, 5.97, 6.33], "O46": [10.42, 8.85, 10.67], "O49": [9.2, 1.71, 1.36], "O50": [6.56, 7.63, 2.52], "O51": [8.02, 8.64, 6.92], "O52": [8.17, 0.6, 6.02], "O53": [4.37, 0.73, 9.46], "O54": [1.44, 6.56, 0.57], "O55": [9.34, 4.88, 3.45], "O57": [9.98, 4.01, 0.18], "O59": [1.37, 1.31, 3.18], "O60": [4.71, 7.64, 4.94], "O61": [6.86, 1.1, 8.38], "O62": [3.54, 1.2, 1.28], "Sn64": [8.65, 1.68, 7.58], "Sn66": [8.54, 3.12, 2.59], "Sn67": [10.34, 0.5, 2.54], "Sn68": [0.03, 7.87, 1.58], "Sn69": [7.78, 6.16, 3.1], "Sn70": [10.81, 5.88, 4.5], "Sn73": [2.78, 7.51, 4.13], "Sn74": [9.66, 8.64, 8.38], "Sn75": [2.86, 5.37, 1.48], "Sn76": [2.75, 2.57, 2.48], "Sn78": [9.75, 0.39, 10.7], "Sn80": [8.97, 9.31, 5.21], "Sn81": [5.55, 8.9, 3.7], "Sn82": [6.3, 4.29, 6.41], "Zn84": [6.62, 9.98, 7.16], "Zn86": [8.29, 6.73, 6.36], "Zn87": [1.22, 9.71, 5.87], "Zn88": [4.05, 12.64, 10.82], "Zn90": [1.51, 8.87, 10.25], "Zn92": [0.51, 2.17, 5.0], "Zn95": [8.62, 5.46, 0.18], "Zn97": [2.9, 4.46, 5.17], "Zn98": [0.88, 5.94, 9.93], "Zn100": [6.85, 3.21, 9.73], "Zn101": [6.85, 1.23, 4.7], "Zn102": [5.57, 1.12, 1.83], "Zn103": [9.94, 4.34, 7.17], "Zn104": [5.62, 4.62, 0.5], "P105": [10.1, 3.54, 9.97]}}]}